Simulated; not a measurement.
{"step": "MoOF4* + B* → MoOF3* + BF*", "covered_by": "B*, 26 in the cell, or 23.2 a nm²", "face": "Mo(110)", "about": "Part of a network of reactions for the thermal atomic layer deposition of Mo on itself. The slab was cut from the crystal at rev-vdW-DF2's lattice (a = 3.149 Å), and is 6.7 Å thick, with its lowest 50% of atoms held. In rev-vdW-DF2's tests of this slab with Cl, CO and an adatom, a finer k-mesh than the energies' moved an energy of adsorption by up to 0.03 eV (1.5%), a wider cell (where the site was the same) by 0.02 eV (0.8%), and more held layers by 0.02 eV (0.9%), where the percentages are of those energies' mean size. ", "method": "Plane-wave PAW DFT in our DFT code. rev-vdW-DF2 made the structures and vibrations, from starts that learned potentials proposed, and r²SCAN+rVV10, optB88-vdW and RPBE are single points on those structures. optB88-vdW is close kin to rev-vdW-DF2, so their agreement shows little. RPBE has no dispersion, so it binds large fragments too weakly, to the slab and to each other. A star marks what is adsorbed. Energies are electronic, with no zero-point energy unless they say so. PET-MAD ran with D3 dispersion. The slab is Mo64, with its lowest 32 atoms held, in a cell of 1.12 nm² by 27.5 Å, with a dipole correction. Its k-mesh is 2×2 shifted for structures and 3×3 for energies, which are extrapolated from a Gaussian smearing of 0.2 eV. Each energy had a search for lower electronic states. rev-vdW-DF2's also tested for a magnet, and the other methods have spin only where it found one. In a bond or a structure the slab's atoms are marked (s) and the layer's (l), and z is from the slab's highest atom under the layer alone. Atoms count as bonded within 1.22 times the sum of their covalent radii plus 0.1 Å, and hollows of different stacking aren't told apart. Wavenumbers are with the slab held still, so by the reduced mass the stretch of a bond to one of its atoms is too low, by up to about half where that atom is much the lighter. The layer is held still too, so the stretch of a heavy atom's bond to one of its light atoms can be several times too low. The layer serves as the surface. Its atoms stay near their places in the lowest arrangement found in which all touch the slab, and none of the slab's moves by over about 1.8 Å. Each energy is taken against that layer alone. Whatever the equation names is added to the whole layer. Whether such a layer would form, or last at a process's temperature, isn't tested here. Each reactant and product is at its lowest found, in a cell of its own with the whole layer. But MoOF4* was sought by landing the free molecule, so a lower form may lie behind a barrier. A path may pass through such a form, and the values still count from the given one.", "the_layer_alone_in_rev-vdW-DF2": {"copies_by_their_bonds": {"B to 3 Mo": 22, "B to 4 Mo": 4}, "contacts_of_bonding_length_between_copies": {"B–B": 40}}, "search": "The learned potential PET-MAD began 18 scans and 40 guesses with the bonds half made, and refined the lowest. DFT tried 3 of its lowest paths, and a lower one may exist. Moves between sites are taken to be faster than the step.", "known_errors": ["Against 15 barriers of small molecules on Ru, Rh, Ir and NiAl, derived from measurements (three are those of functionals that match molecular beams, one of them RPBE), the mean absolute error was 0.41 eV (46% of the mean size) in rev-vdW-DF2, 0.50 (55%) in r²SCAN+rVV10, 0.35 (39%) in optB88-vdW and 0.16 (18%) in RPBE. On average rev-vdW-DF2 put the 7 from the gas 0.56 eV (77%) too low, the 5 splittings on the surface 0.29 eV (31%) too low and the 3 recombinations 0.28 eV (22%) too high. In rev-vdW-DF2, 29 differences between them of over 0.2 eV (0.87 on average) were 58% off, and 86% had the right sign. So rev-vdW-DF2 missed our pass mark (0.2 eV and 25%, with differences under 50% off and 85% right in sign). RPBE met it. Trends between faces are barely tested. No measured case had a halogen, a precursor or a large ligand, or was on Mo or a silicide.", "In all 26 whole reactions that were checked against tabulated enthalpies (of metal halides, carbonyls and RuO₄), all four methods put the way from the gaseous precursor to the film too far uphill, by a mean 1.6 to 1.9 eV a molecule (47% to 57% of the mean size). Their spread doesn't show this error, and how it's shared among the steps is unknown.", "That check is of clean faces. Among spectators only two values were checked, water's binding among O on Ru and CO's barrier to burning among O on Rh (with 0.44 of a layer, against the measured 0.5), and the mean absolute error was 0.18 eV (20% of the mean size) in rev-vdW-DF2, 0.33 (37%) in r²SCAN+rVV10, 0.18 (21%) in optB88-vdW and 0.27 (30%) in RPBE. These are too few for a pass.", "A lower arrangement may exist. A fragment that is no step's reactant has seldom had such a start.", "Of 161 random states and tops on covered faces, a search twice as long from another seed found one lower by over 0.1 eV for 29 (18%), by 1.12 eV at most, and only a higher one for 25. It found one for 1 of the 2 that had none.", "In 14 random cases with no spin in the narrower cells, VASP's r²SCAN+rVV10 gave the saddles' heights over their two ends within 0.008 eV of this program's on average (1.0% of their mean size), and 0.04 eV at worst."], "outcome": "The top is a saddle that was converged on DFT's forces, with a negative curvature along its mode. DFT relaxations from its two sides gave the structures before and after it. Those could stop at 0.05 eV/Å, so either may be a shelf and no true minimum. It's the highest point of a path of several stages, not all of which DFT followed.", "top_above_the_reactants_eV": {"covered": {"rev-vdW-DF2": 0.84, "r²SCAN+rVV10": 1.05, "optB88-vdW": 0.82, "RPBE": 0.69, "range": "0.36 eV, 42% of their mean size (0.23 eV without RPBE)"}, "clean": {"rev-vdW-DF2": 0.65, "r²SCAN+rVV10": 0.72, "optB88-vdW": 0.66, "RPBE": 0.78}}, "rates": {"about": "By transition-state theory, at kT/h over the highest in free energy of the top and the two sides, with no tunnelling, diffusion or count of equivalent paths. Where two fragments meet, a constant is per site, and is to be multiplied by both coverages. The adsorbate's atoms vibrate harmonically on a rigid slab, with imaginary modes and those under 50 cm⁻¹ raised to that, which understates the entropy of what is loosely bound. They leave out the layer's own vibrations and the entropy of its arrangements. The products apart have no energy here, so no rise to them is counted.", "°C": [200, 300, 400], "forward": {"rev-vdW-DF2_zero_point_change_to_the_top_eV": -0.03, "rev-vdW-DF2_prefactor_over_the_top_at_300_°C_per_s": "9.0e+12", "log10_rate_constant_per_s": {"rev-vdW-DF2": [4.3, 5.8, 6.9], "r²SCAN+rVV10": [2.0, 3.9, 5.3], "optB88-vdW": [4.5, 6.0, 7.0], "RPBE": [5.9, 7.1, 8.0], "range": [3.9, 3.2, 2.7], "range_without_RPBE": [2.5, 2.1, 1.7]}}}, "in_rev-vdW-DF2": {"apart": {"MoOF4*": "F to 1 B", "B*": "B to 6 B and 1 Mo", "BF*": "B to 6 B and 1 Mo"}, "along_the_path": {"before": {"eV_against_the_top_on_the_structures_mesh": -0.01, "parting_Mo1–F4_Å": 1.88, "forming_F4–B7_Å": 2.69, "bonded": "B to 6 B and 1 Mo"}, "top": {"eV_against_the_top_on_the_structures_mesh": 0.0, "parting_Mo1–F4_Å": 1.92, "forming_F4–B7_Å": 2.25, "bonded": "B to 6 B and 1 Mo"}, "after": {"eV_against_the_top_on_the_structures_mesh": -0.48, "parting_Mo1–F4_Å": 2.22, "forming_F4–B7_Å": 1.45, "bonded": "B to 6 B and 1 Mo"}}, "at_the_top": {"bonds_to_the_slab_Å": {"B7–B(l)": [1.81, 1.81, 1.85, 1.85, 1.85, 1.85], "B7–Mo(s)": [2.36]}, "own_bonds_Å": {"Mo1–F2": 1.86, "Mo1–F3": 1.86, "Mo1–F4": 1.92, "Mo1–F5": 1.86, "Mo1–O6": 1.67}, "bader_charge_e": 0.02, "bader_charges_e": {"Mo1": 2.79, "F2": -0.56, "F3": -0.58, "F4": -0.63, "F5": -0.56, "O6": -0.7, "B7": 0.26}, "work_function_eV": {"the_layer_alone": 5.95, "with_it": 6.07}, "moment_of_the_cell_μB": 0.23, "wavenumbers_cm-1": "41i 10 18 26 39 52 81 222 236 241 279 284 301 416 456 556 558 624 679 693 1020", "structure_Å": "Mo1 0.00 0.00 5.38; F2 0.47 1.08 6.82; F3 1.75 0.19 4.78; F4 0.05 -1.65 4.40; F5 -1.10 -0.93 6.55; O6 -0.97 0.95 4.41; B7 0.08 -1.79 2.16; Mo(s) 0.06 -1.82 -0.20; B(l) -1.51 -2.56 1.61; B(l) -0.12 -3.54 1.61; B(l) -1.32 -0.80 1.58; B(l) 1.48 -2.78 1.59; B(l) 1.67 -1.02 1.61; B(l) 0.28 -0.03 1.59"}}, "notes": ["The equation's B* is a further atom on the whole layer, which is often bound more weakly than the layer's own, and its coverage isn't the layer's. Handing the same piece to the layer's own atoms is another step, the plain splitting.", "MoOF4* is bound differently on the clean face (Mo to 4 Mo; F to 1 Mo (×3); O to 3 Mo), so the two faces' values are of unlike states.", "MoOF4* is taken as it lands from the gas, with no full bond from its Mo to the slab. A form with one may be much lower, and may be the one in which it lands on another face.", "The two faces' tops are bound in unlike ways, so their difference includes a change of path."], "doubts": ["Some of these results are doubtful; see the notes after them."], "notes_on_the_results": {"doubts": ["On PET-MAD 55 of 112 starts of MoOF4* on the clean face broke up, so it may split as it lands. Its state is only the lowest that stayed whole.", "Past the top the new bond has formed, but the products are still joined. DFT didn't follow the rest of the way, so the barrier may be too low."]}, "run_times": ["a search for a fragment's layers with the learned potential PET-MAD (90 atoms): 1,291 s on 16 vCPUs (AMD EPYC).", "anneals by molecular dynamics, and relaxations with a learned potential, and not DFT (90 atoms): 108 s on one shared H100.", "relaxations with a learned potential, and not DFT (90 atoms): 1 s on one shared H100.", "rev-vdW-DF2 relaxation of a slab in our DFT code, 4 runs (90 atoms): 45 to 67 s each on 16 vCPUs (AMD EPYC).", "rev-vdW-DF2 single point on a slab in our DFT code, with a search for lower electronic states, 4 runs (90 to 97 atoms): 60 to 542 s each on 16 vCPUs (AMD EPYC, Intel Xeon).", "a search for a fragment's poses with the learned potential PET-MAD (96 atoms): 598 s on 16 vCPUs (Intel Xeon).", "a search for a step's saddles with the learned potential PET-MAD (97 atoms): 2,997 s on 16 vCPUs (Intel Xeon).", "rev-vdW-DF2 search for a saddle and its ends in our DFT code, with the learned potential PET-MAD choosing the steps (97 atoms): 2,491 s on 16 vCPUs (AMD EPYC).", "r²SCAN+rVV10 single point on a slab in our DFT code, with a search for lower electronic states, 2 runs (90 to 97 atoms): 189 to 637 s each on 16 vCPUs (AMD EPYC).", "optB88-vdW single point on a slab in our DFT code, with a search for lower electronic states, 2 runs (90 to 97 atoms): 83 to 366 s each on 16 vCPUs (AMD EPYC, Intel Xeon).", "RPBE single point on a slab in our DFT code, with a search for lower electronic states, 2 runs (90 to 97 atoms): 106 to 613 s each on 16 vCPUs (Intel Xeon).", "rev-vdW-DF2 force constants of an adsorbate by finite differences in our DFT code, 2 runs (97 atoms): 957 to 1,392 s each on 16 vCPUs (Intel Xeon)."]}